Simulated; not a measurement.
{"formula": "SnO2", "space_group": "P4_2/mnm", "property": "point defect", "of": {"defect": "H on O's site"}, "method": {"name": "HSE06 supercell at one k-point, with the atoms relaxed from where r²SCAN left them after a search in PBEsol, and corrected for its size, with r²SCAN's changes of energy in a larger supercell of 144 atoms", "program": "VASP 6.6.1, with our DFT code for the band gap and the permittivities, and pydefect 0.10.1 for the correction", "known_error": "This sort of defect wasn't checked systematically, but donors' levels deeper than 0.1 eV were 0.3 eV from measured ones on average, and anion vacancies' 0.5 eV; those tests had no larger supercell and no relaxation in the hybrid. This method failed a later check on impurities of many sorts, though it would have passed without the cases in Ge. It missed 11 of 52 measured levels, and we allowed at most a fifth. With each missed one put at a band edge, it was off by 17% of the gap on average, and a guess of mid-gap by 24%. That leaves out 54 more, which it hadn't settled or hadn't been run for. Of the 33 in hosts other than Ge it missed 2, and was off by 9%, against that guess's 24%."}, "notes": ["Charges from +1 to −1 were calculated, in a supercell of 72 atoms whose images lie 9.5 Å apart. There, at one mean-value k-point, away from Γ, VASP relaxed ten defect structures with PBEsol, and then, with r²SCAN, the best at each charge that the defect held. A relaxation stops, often at its first step in the second functional, once it is predicted to gain under 4 meV more in the first or 8 meV in the second, and that gain is counted. One that runs out of steps may have up to 50 meV left. The size correction (after Kumagai and Oba) uses a static permittivity of 9.6 to 11.9 by axis.", "Only the nearest neighbours are listed, so longer bonds may be left out.", "The remaining notes are on the crystal's structure and ground state.", "The gap of an oxide of Zn, Cd, In or tetravalent Sn in r²SCAN is often half the real one."], "caution": "Some of these results are doubtful; see the notes after them.", "structure": {"cell": {"a": 4.76, "c": 3.201}, "sites": [["Sn", "2a", 0, 0, 0], ["O", "4f", 0.3059, 0.3059, 0]], "relaxed_in": "r²SCAN", "starting_structure": "a measured one from the Crystallography Open Database"}, "values": {"host_band_gap_eV": 2.84, "stable_charges": [1, 0], "further_charges_may_be_stable": true, "transition_levels": [{"charges": "+1/0", "above_valence_band_eV": 2.81, "below_conduction_band_eV": 0.03, "kind": "shallow donor"}]}, "measured": ["Measured on SnO2 (P42/mnm): defect level below the conduction band 50 meV (for H, donor, activation energy, seen after H2 exposure).", "Measured on SnO2 (P42/mnm): defect level below the conduction band 50 meV (single crystal, for H, donor, after exposure to H2).", "Measured on SnO2 (P42/mnm): defect level below the conduction band 0.05 eV (single crystal, for H, donor).", "Measured on SnO2 (P42/mnm): defect level below the conduction band 50 meV (single crystal, for H, donor)."], "ground_state": {"method": "r²SCAN", "program": "our DFT code", "energy_above_hull_meV_per_atom": 0, "magnetic_order": "none"}, "notes_on_the_results": {"notes": ["VASP then relaxed the perfect cell and two of the defect's structures in HSE06, on the same lattice. The perfect cell's atoms hardly moved. The valence-band top is the perfect cell's highest level, moved by r²SCAN's step from its k-point to the true top, and the gap of 2.8 eV is HSE06's by our DFT code. These values leave out spin–orbit coupling, which hardly changes the ground state's gap.", "With r²SCAN, VASP also relaxed the states that are stable or nearly so in a larger supercell, of 144 atoms whose images lie 13.5 Å apart, and corrected them likewise. That changed their energies by +0.02 eV at +1. HSE06 wasn't run in that cell, and its energies at those charges are given the same changes.", "As the Fermi level rises through the gap, the defect's charge goes from +1 to 0. (+1/0) is shallow: no deeper state of its electron was found, and a hydrogen-like model with a calculated band mass of 0.22 free-electron masses binds it by roughly 0.025 eV. No negative state was found to be stable in the gap.", "Counting from the valence-band top, the study from r²SCAN's energies, in the same gap, has (+1/0) shallow, about 0.025 eV from the conduction-band bottom by a hydrogen-like model.", "At a charge of +1, it has 3 Sn at 2.13 to 2.20 Å and 1 O at 2.54 Å, where O had 3 Sn at 2.06 Å and 1 O at 2.61 Å.", "In HSE06 some of the charge is in a band at a charge of 0, so that state is left out.", "The defect's own relaxation in HSE06 gained 0.01 eV at +1.", "At a charge of −1 the extra electrons spread widely from each of the search's usual starting structures that settled in PBEsol, whose conduction band lies too low. So four distorted starting structures were relaxed again at a k-point where that band lies 1.65 eV higher. None gave a settled structure with those electrons localised in the gap. A DX centre isn't ruled out.", "These further numbers aren't settled. A state at a charge of 0 isn't counted, since some of the charge is in a band. If it is counted, then by HSE06's own states, at +1 and 0, (+1/0) lies 0.79 eV inside the conduction band. The energy of so spread an electron depends on the cell. At its one k-point, the perfect crystal's lowest empty level lies 1.02 eV above the conduction-band bottom, and the electron gains up to 0.15 eV by exchange with itself.", "A shallow level's depth isn't the hybrid's own, since the model takes its mass and permittivity from the study in r²SCAN. HSE06 often makes so wide a gap too narrow, by a few tenths of an eV or, in the widest, by over 2 eV, so levels may lie further from one edge or both than is given, and one just inside the true gap may be missed.", "The functionals r²SCAN and HSE06 agree that this defect can turn positive (a donor level), and that it is stable at a charge of +1 and 0. A level counts here however deep it is, and needn't dope the crystal. Further charges may be stable in each. The one level that can be compared is (+1/0): r²SCAN and HSE06 make it shallow by the same hydrogen-like model, and differ by under 1% of the gap. These results aren't independent: the hybrid starts from r²SCAN's structures and spins and tries no other charge, and r²SCAN takes HSE06's band edges. The defect wasn't calculated in DD-RSH-CAM."]}, "run_times": {"this_property": ["Our DFT code, r²SCAN single point (6 atoms, 175 k-points): 2 s on 4 vCPUs (AMD EPYC).", "Our DFT code, HSE06 single point (6 atoms, 175 k-points): 9 s on 16 vCPUs (AMD EPYC).", "Our DFT code, r²SCAN single point with band energies (6 atoms, 250 k-points, bands at 4 k-points): 5 s on 4 vCPUs (AMD EPYC).", "Our DFT code, r²SCAN DFPT Γ-point phonons, permittivity and Born charges with their ground state (6 atoms, 192 k-points, further k-points of its own for the field's response): 4 s on one H100 GPU.", "pydefect, finite-size charge corrections, 12 runs: 2 s each on 4 vCPUs (AMD EPYC), summing to 24 s.", "Its runs, timed or not, include those on the perfect crystal, and the semilocal search for the defect's structures."]}}